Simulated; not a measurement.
{"formula": "Zr(HPO4)2·H2O", "space_group": "P2_1/c", "property": "spin–orbit splittings at the band edges", "method": {"name": "r²SCAN with spin–orbit coupling", "program": "dft", "known_error": "In our tests on 11 semiconductors with no atom heavier than tellurium, r²SCAN's split-off energies were typically 5% under the measured ones (in Carrier and Wei, arXiv:cond-mat/0403409), while its gaps are usually too narrow, and its spin splittings have had only one test against measurement (Sakano et al., arXiv:1205.3005)."}, "notes": ["The bands, and so the gap, were made self-consistent with spin–orbit coupling, with no atom moved.", "The crystal has an inversion, which with time reversal keeps every level twofold, so no band's spins are split.", "Coordinates of k are in the reciprocal axes of the conventional cell.", "The remaining notes are on the crystal's structure and ground state.", "The gap in r²SCAN+rVV10 is typically 20 to 30% too narrow, by our tests."], "caution": "The crystal's structure or ground state is in some doubt; see the notes after the results.", "values": {"r²SCAN_gap_without_the_coupling_eV": 5.57, "r²SCAN_gap_with_the_coupling_eV": 5.56, "valence_top_at": "Γ", "conduction_bottom_at": "zone-boundary point k = (0.5, 0.5, −0.5)", "valence_spin_splitting_meV": 0, "valence_spin_splitting_coefficient_α_eV_Å": 0, "conduction_spin_splitting_meV": 0, "conduction_spin_splitting_coefficient_α_eV_Å": 0}, "structure": {"cell": {"a": 8.9, "b": 5.168, "c": 16.02, "beta": 111.43}, "sites": [["Zr", "4e", 0.24, 0.2455, 0.487], ["H", "4e", 0.1635, 0.0747, 0.2412], ["H", "4e", 0.2012, 0.6153, 0.2521], ["H", "4e", 0.3114, 0.7207, 0.831], ["H", "4e", 0.4251, 0.7374, 0.7307], ["P", "4e", -0.0044, 0.7452, 0.3827], ["P", "4e", 0.4718, 0.7393, 0.6067], ["O", "4e", 0.0504, 0.0251, 0.4017], ["O", "4e", 0.1025, 0.238, 0.2211], ["O", "4e", 0.1149, 0.1637, 0.0686], ["O", "4e", 0.1405, 0.5631, 0.406], ["O", "4e", 0.2642, 0.7258, 0.766], ["O", "4e", 0.3274, 0.5835, 0.0625], ["O", "4e", 0.3785, 0.1633, 0.4091], ["O", "4e", 0.4324, 0.038, 0.0723], ["O", "4e", 0.482, 0.2466, 0.7896]], "relaxed_in": "r²SCAN+rVV10", "starting_structure": "a calculated one from the Materials Project"}, "ground_state": {"method": "r²SCAN+rVV10", "program": "dft", "energy_above_hull_meV_per_atom": 0, "magnetic_order": "none"}, "notes_on_the_results": {"notes": ["Without the coupling, neither edge is a threefold level that lies clear of the other bands, so no split-off energy is given.", "The remaining notes are on the crystal's structure and ground state.", "Learned potentials relaxed some other structures of this formula and put them higher, and DFT didn't calculate them, so one may still be lower."]}, "run_times": {"this_property": ["r²SCAN single point, 2 runs (64 atoms): 8 s (18 k-points) and 14 s (60 k-points) on 16 vCPUs (AMD EPYC).", "r²SCAN single point with band energies, 2 runs (64 atoms, 18 k-points): 21 s (bands at 21 k-points) and 28 s (bands at 43 k-points) on 16 vCPUs (AMD EPYC).", "r²SCAN+SOC single point with band energies (64 atoms, 18 k-points, with a search for the band edges over many further k-points): 72 s on 16 vCPUs (Intel Xeon).", "Together these used 38 vCPU-minutes."]}}